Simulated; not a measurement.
{"formula": "Al", "space_group": "Fm-3m", "property": "plasma frequency and Fermi velocity", "method": {"name": "r²SCAN", "program": "The DFT code and BoltzTraP2 26.3.1", "known_error": "In our tests on 28 metals, its plasma frequencies missed the measured ones by 13% in the median and were mostly too high, most of all in the magnets Fe and FeSn, at 1.7 and 2.6 times the measured."}, "notes": ["BoltzTraP2 interpolated the bands from 364 irreducible k-points. The sums over the Fermi surface are at 300 K, without spin–orbit coupling. The plasma frequency is Drude's, unscreened. All electrons are taken to have one mean free path λ, which isn't calculated. Correlations that make electrons heavier are left out."], "caution": "The crystal's structure or ground state is in some doubt; see the notes after the results.", "structure": {"cell": {"a": 3.993}, "sites": [["Al", "4a", 0, 0, 0]], "relaxed_in": "r²SCAN", "starting_structure": "a measured one from the Crystallography Open Database"}, "values": {"plasma_frequency_eV": 12.32, "rms_fermi_velocity_1e5_m_per_s": 15.7, "resistivity_times_mean_free_path_1e-16_ohm_m2": 5.35}, "measured": ["The measured plasma energy is 12.5 eV, by fitting optical data (quoted by Prandini et al., arXiv:1906.06942, 2019).", "Measured: plasma energy 12.3 eV (Drude fit to optical data).", "Measured: plasma energy 14.8 eV.", "Measured: plasma energy 12.5 eV (Drude fit to optical data).", "Measured: product of resistivity and mean free path 7.6 10⁻¹⁶ Ω m² (single crystal, by Fuchs' model, residual resistivity against thickness)."], "ground_state": {"method": "r²SCAN", "program": "dft", "energy_above_hull_meV_per_atom": 0, "magnetic_order": "none"}, "notes_on_the_results": {"notes": ["The remaining notes are on the crystal's structure and ground state.", "Learned potentials relaxed some other structures of this formula and put them higher, and DFT didn't calculate them, so one may still be lower."]}, "run_times": {"this_property": ["r²SCAN single point with band energies, 3 runs (1 atom, 14×14×14 k-mesh): from 1 s (bands at 320 k-points) to 2 s (bands at 364 k-points) on 4 vCPUs (AMD EPYC), summing to 5 s.", "BoltzTraP2, band interpolation and Boltzmann transport, 2 runs (1 atom, 2 bands): 6 s (145 irreducible k-points) and 7 s (364 irreducible k-points) on 4 vCPUs (Intel Xeon).", "Together these used 72 vCPU-seconds."]}}